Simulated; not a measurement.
{"formula": "CuAg4", "space_group": "C2/m", "property": "plasma frequency and Fermi velocity", "method": {"name": "r²SCAN", "program": "The DFT code and BoltzTraP2 26.3.1", "known_error": "In our tests on 28 metals, its plasma frequencies missed the measured ones by 13% in the median and were mostly too high, most of all in the magnets Fe and FeSn, at 1.7 and 2.6 times the measured."}, "notes": ["The sums over the Fermi surface are at 300 K, without spin–orbit coupling. The plasma frequency is Drude's, unscreened. All electrons are taken to have one mean free path λ, which isn't calculated. Correlations that make electrons heavier are left out."], "caution": "Some of these results are doubtful; see the notes after them.", "structure": {"cell": {"a": 9.584, "b": 2.898, "c": 11.763, "beta": 99.1}, "sites": [["Cu", "4i", 0.1719, 0, 0.0467], ["Ag", "4i", 0.0589, 0, 0.3392], ["Ag", "4i", 0.2345, 0, 0.7659], ["Ag", "4i", 0.3534, 0, 0.4471], ["Ag", "4i", 0.4692, 0, 0.1243]], "relaxed_in": "r²SCAN", "starting_structure": "a calculated one from the Open Quantum Materials Database"}, "values": {"plasma_frequency_eV": 8.15, "rms_fermi_velocity_1e5_m_per_s": 12.5, "resistivity_times_mean_free_path_1e-16_ohm_m2": 9.55, "lowest_plasma_frequency_eV": 7.84, "highest_plasma_frequency_eV": 8.46, "resistivity_times_mean_free_path_along_best_axis_1e-16_ohm_m2": 9.0, "resistivity_times_mean_free_path_along_worst_axis_1e-16_ohm_m2": 9.95}, "ground_state": {"method": "r²SCAN", "program": "dft", "energy_above_hull_meV_per_atom": 45, "magnetic_order": "none"}, "notes_on_the_results": {"notes": ["The plasma frequency is 8.46 eV along a, 8.15 normal to the ab plane and 7.84 along b, with a root mean square of 8.15. On their own k-mesh, these sums have 0.26 states per eV and atom at the Fermi level.", "The resistivity times λ is 9.00 × 10⁻¹⁶ Ω m² along a, 9.74 along b and 9.95 normal to the ab plane, with a harmonic mean of 9.55.", "These figures aren't quite converged: between the two densest k-meshes that were used, the lowest, the middle and the highest plasma frequency differ by 0.50, 0.22 and 0.13 eV, and their root mean square by 3%.", "A check of the slopes at some points suggests that the interpolation makes the plasma frequency about 4% too low.", "The remaining notes are on the crystal's structure and ground state.", "Another structure of this formula, one from OQMD in space group P4/nmm, lies 12 meV per atom below the crystal."]}, "run_times": {"this_property": ["r²SCAN single point with band energies, 23 runs (10 atoms, 324 k-points): from 15 s (bands at 132 k-points) to 41 s (bands at 749 k-points) on 16 vCPUs (AMD EPYC), summing to 10 min.", "BoltzTraP2, band interpolation and Boltzmann transport, 4 runs (10 atoms, 8 bands): from 17 s (392 irreducible k-points) to 58 s (2,761 irreducible k-points) on 4 vCPUs (AMD EPYC), summing to 1.8 min.", "BoltzTraP2, band interpolation and Boltzmann transport (10 atoms, 8 bands, 8,236 irreducible k-points): 3.0 min on 32 vCPUs (Intel Xeon).", "Together these used 4.5 vCPU-hours."]}}